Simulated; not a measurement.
{"series": "A radical breaks one of a surface atom's bonds (the etchant: H; the surface: amorphous Si₃N₄ with 4.3 F and 4.3 NH per nm²; the site: 1; the atom's end groups at first: F; the atom that the radical attacks: the reacting one; the kind of bond: one to the solid; the earlier steps' gas: HF)", "what_changes": "the number of earlier steps on that atom", "about": "These values are gathered from the members' own records, and the series may have further members that aren't given here. A pair of members is compared in the methods that have both. The methods disagree on it if two put it in opposite orders, each by more than any stated margin, and it's otherwise too close to tell if one is within that margin. Signs are counted likewise. A percentage is null where the mean size is within the margin. Agreement between methods doesn't show that they're right.", "quantities": [{"quantity": "the largest rise on the whole way from the reactants to the products, any desorption included, in eV", "methods_and_checks": ["Plane-wave PAW DFT on slabs in VASP 6.6.1, with no zero-point terms. A learned potential proposed the structures, r²SCAN+rVV10 converged them, and any other method is a single point on those. For five abstractions of H from silanes and germane by H or Br atoms in the gas, whose measured activation energies are 0.03 to 0.22 eV, r²SCAN+rVV10 and HSE06-D3(BJ) gave no barrier, and CCSD(T) on r²SCAN+rVV10's paths was 67% too low, so all missed our mark. The highest step of one atom's removal didn't predict the measured activation energies of eight whole etches of Si and SiO₂, and missed our mark. Three of those, all by halogens or their atoms, had a stage for which no path to a stable product was found, and the other five were off by 0.8 eV on average (about 80%). These checks, and any counts of repeated searches, are from calculations in our DFT code, another code. The quickest 26 of 28 steps that were searched afresh in both codes had the same sort of outcome, though in one a search found only a part of the path. Their r²SCAN+rVV10 barriers and other energies differed by a mean 0.018 eV (under 2%), and by at most 0.05 eV but for two reaction energies (0.13 and 0.28 eV), whose searches probably found different products. The other 2 weren't compared. RPBE has no dispersion term, so can put a state that dispersion binds, as it does a large adsorbed molecule, far too high. The methods' agreement is therefore also counted without it."], "members": [{"member": "0, (*N)₃SiF, bond to *N (a back bond)", "note": "Its own record lists a doubt.", "r²SCAN+rVV10": 0.47, "HSE06-D3(BJ)": 0.51, "rev-vdW-DF2": 0.42, "RPBE": 0.36}, {"member": "1, (*N)₂SiF₂, bond to *N (a back bond)", "note": "No path was found. A search for the etchant's first reaction there has a record of its own."}, {"member": "2, (*N)SiF₃, bond to *N (a back bond)", "note": "No saddle was found. Its own record lists a doubt. ", "r²SCAN+rVV10": 1.27, "HSE06-D3(BJ)": 1.37, "rev-vdW-DF2": 1.03, "RPBE": 0.34}], "agreement": {"margin": 0.03, "all methods but RPBE": {"on_each_member's_sign": {"agree": 2, "disagree": 0}, "on_each_pair's_order": {"agree": 1, "disagree": 0}}, "all methods": {"on_each_member's_sign": {"agree": 2, "disagree": 0}, "on_each_pair's_order": {"agree": 0, "disagree": 0, "too_close_to_tell": 1}}, "HSE06-D3(BJ) against r²SCAN+rVV10": {"on_each_member's_sign": {"agree": 2, "disagree": 0}, "on_each_pair's_order": {"agree": 1, "disagree": 0}, "mean_difference": 0.07, "mean_absolute_difference_as_percent_of_the_mean_size": 8.0, "mean_absolute_difference_in_changes_between_members_as_percent_of_their_mean_size": 7.5}, "rev-vdW-DF2 against r²SCAN+rVV10": {"on_each_member's_sign": {"agree": 2, "disagree": 0}, "on_each_pair's_order": {"agree": 1, "disagree": 0}, "mean_difference": -0.145, "mean_absolute_difference_as_percent_of_the_mean_size": 16.7, "mean_absolute_difference_in_changes_between_members_as_percent_of_their_mean_size": 23.8}, "RPBE against r²SCAN+rVV10": {"on_each_member's_sign": {"agree": 2, "disagree": 0}, "on_each_pair's_order": {"agree": 0, "disagree": 0, "too_close_to_tell": 1}, "mean_difference": -0.52, "mean_absolute_difference_as_percent_of_the_mean_size": 59.8, "mean_absolute_difference_in_changes_between_members_as_percent_of_their_mean_size": 102.5}}}, {"quantity": "the adsorption energy, in eV", "methods_and_checks": ["Plane-wave PAW DFT on slabs in VASP 6.6.1, with no zero-point terms. A learned potential proposed the structures, r²SCAN+rVV10 converged them, and any other method is a single point on those. For five abstractions of H from silanes and germane by H or Br atoms in the gas, whose measured activation energies are 0.03 to 0.22 eV, r²SCAN+rVV10 and HSE06-D3(BJ) gave no barrier, and CCSD(T) on r²SCAN+rVV10's paths was 67% too low, so all missed our mark. The highest step of one atom's removal didn't predict the measured activation energies of eight whole etches of Si and SiO₂, and missed our mark. Three of those, all by halogens or their atoms, had a stage for which no path to a stable product was found, and the other five were off by 0.8 eV on average (about 80%). These checks, and any counts of repeated searches, are from calculations in our DFT code, another code. The quickest 26 of 28 steps that were searched afresh in both codes had the same sort of outcome, though in one a search found only a part of the path. Their r²SCAN+rVV10 barriers and other energies differed by a mean 0.018 eV (under 2%), and by at most 0.05 eV but for two reaction energies (0.13 and 0.28 eV), whose searches probably found different products. The other 2 weren't compared. RPBE has no dispersion term, so can put a state that dispersion binds, as it does a large adsorbed molecule, far too high. The methods' agreement is therefore also counted without it."], "members": [{"member": "0, (*N)₃SiF, bond to *N (a back bond)", "note": "Its own record lists a doubt.", "r²SCAN+rVV10": -0.17, "HSE06-D3(BJ)": 0.03, "rev-vdW-DF2": -0.27, "RPBE": -0.01}, {"member": "1, (*N)₂SiF₂, bond to *N (a back bond)", "note": "Its own record lists a doubt. A search for the etchant's first reaction there has a record of its own.", "r²SCAN+rVV10": -0.11, "HSE06-D3(BJ)": -0.03, "rev-vdW-DF2": -0.11, "RPBE": 0.09}, {"member": "2, (*N)SiF₃, bond to *N (a back bond)", "note": "Its own record lists a doubt. ", "r²SCAN+rVV10": -0.19, "HSE06-D3(BJ)": -0.06, "rev-vdW-DF2": -0.22, "RPBE": 0.01}], "agreement": {"margin": 0.03, "all methods but RPBE": {"on_each_member's_sign": {"agree": 1, "disagree": 0, "too_close_to_tell": 2}, "on_each_pair's_order": {"agree": 0, "disagree": 2, "too_close_to_tell": 1}}, "all methods": {"on_each_member's_sign": {"agree": 0, "disagree": 1, "too_close_to_tell": 2}, "on_each_pair's_order": {"agree": 0, "disagree": 2, "too_close_to_tell": 1}}, "HSE06-D3(BJ) against r²SCAN+rVV10": {"on_each_member's_sign": {"agree": 1, "disagree": 0, "too_close_to_tell": 2}, "on_each_pair's_order": {"agree": 0, "disagree": 1, "too_close_to_tell": 2}, "mean_difference": 0.137, "mean_absolute_difference_as_percent_of_the_mean_size": 87.2, "mean_absolute_difference_in_changes_between_members_as_percent_of_their_mean_size": 150.0}, "rev-vdW-DF2 against r²SCAN+rVV10": {"on_each_member's_sign": {"agree": 3, "disagree": 0}, "on_each_pair's_order": {"agree": 2, "disagree": 0, "too_close_to_tell": 1}, "mean_difference": -0.0433, "mean_absolute_difference_as_percent_of_the_mean_size": 27.7, "mean_absolute_difference_in_changes_between_members_as_percent_of_their_mean_size": 125.0}, "RPBE against r²SCAN+rVV10": {"on_each_member's_sign": {"agree": 0, "disagree": 1, "too_close_to_tell": 2}, "on_each_pair's_order": {"agree": 2, "disagree": 0, "too_close_to_tell": 1}, "mean_difference": 0.187, "mean_absolute_difference_as_percent_of_the_mean_size": 119.1, "mean_absolute_difference_in_changes_between_members_as_percent_of_their_mean_size": 50.0}}}, {"quantity": "the reaction energy, in eV", "methods_and_checks": ["Plane-wave PAW DFT on slabs in VASP 6.6.1, with no zero-point terms. A learned potential proposed the structures, r²SCAN+rVV10 converged them, and any other method is a single point on those. For five abstractions of H from silanes and germane by H or Br atoms in the gas, whose measured activation energies are 0.03 to 0.22 eV, r²SCAN+rVV10 and HSE06-D3(BJ) gave no barrier, and CCSD(T) on r²SCAN+rVV10's paths was 67% too low, so all missed our mark. The highest step of one atom's removal didn't predict the measured activation energies of eight whole etches of Si and SiO₂, and missed our mark. Three of those, all by halogens or their atoms, had a stage for which no path to a stable product was found, and the other five were off by 0.8 eV on average (about 80%). These checks, and any counts of repeated searches, are from calculations in our DFT code, another code. The quickest 26 of 28 steps that were searched afresh in both codes had the same sort of outcome, though in one a search found only a part of the path. Their r²SCAN+rVV10 barriers and other energies differed by a mean 0.018 eV (under 2%), and by at most 0.05 eV but for two reaction energies (0.13 and 0.28 eV), whose searches probably found different products. The other 2 weren't compared. RPBE has no dispersion term, so can put a state that dispersion binds, as it does a large adsorbed molecule, far too high. The methods' agreement is therefore also counted without it."], "members": [{"member": "0, (*N)₃SiF, bond to *N (a back bond)", "note": "Its own record lists a doubt.", "r²SCAN+rVV10": -0.61, "HSE06-D3(BJ)": -0.4, "rev-vdW-DF2": -0.67, "RPBE": -0.63}, {"member": "1, (*N)₂SiF₂, bond to *N (a back bond)", "note": "Its own record lists a doubt. A search for the etchant's first reaction there has a record of its own.", "r²SCAN+rVV10": 0.0, "HSE06-D3(BJ)": 0.16, "rev-vdW-DF2": -0.1, "RPBE": -0.11}, {"member": "2, (*N)SiF₃, bond to *N (a back bond)", "note": "Its own record lists a doubt. ", "r²SCAN+rVV10": 1.09, "HSE06-D3(BJ)": 1.31, "rev-vdW-DF2": 0.81, "RPBE": 0.26}], "agreement": {"margin": 0.03, "all methods but RPBE": {"on_each_member's_sign": {"agree": 2, "disagree": 1}, "on_each_pair's_order": {"agree": 3, "disagree": 0}}, "all methods": {"on_each_member's_sign": {"agree": 2, "disagree": 1}, "on_each_pair's_order": {"agree": 3, "disagree": 0}}, "HSE06-D3(BJ) against r²SCAN+rVV10": {"on_each_member's_sign": {"agree": 2, "disagree": 0, "too_close_to_tell": 1}, "on_each_pair's_order": {"agree": 3, "disagree": 0}, "mean_difference": 0.197, "mean_absolute_difference_as_percent_of_the_mean_size": 34.7, "mean_absolute_difference_in_changes_between_members_as_percent_of_their_mean_size": 3.5}, "rev-vdW-DF2 against r²SCAN+rVV10": {"on_each_member's_sign": {"agree": 2, "disagree": 0, "too_close_to_tell": 1}, "on_each_pair's_order": {"agree": 3, "disagree": 0}, "mean_difference": -0.147, "mean_absolute_difference_as_percent_of_the_mean_size": 25.9, "mean_absolute_difference_in_changes_between_members_as_percent_of_their_mean_size": 12.9}, "RPBE against r²SCAN+rVV10": {"on_each_member's_sign": {"agree": 2, "disagree": 0, "too_close_to_tell": 1}, "on_each_pair's_order": {"agree": 3, "disagree": 0}, "mean_difference": -0.32, "mean_absolute_difference_as_percent_of_the_mean_size": 56.5, "mean_absolute_difference_in_changes_between_members_as_percent_of_their_mean_size": 47.6}}}]}